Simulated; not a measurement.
{"formula": "K5NaO2Se", "space_group": "P4/mmm", "property": "orbital make-up of the electronic states", "method": {"name": "r²SCAN+rVV10, with Löwdin's projections of the states", "program": "our DFT code", "known_error": "In our tests on 61 crystals, our DFT code and VASP agreed within 0.05 eV on a centre and 1 point on a share nine times in ten, but another choice of orbitals often changes a share by 10 to 60% of itself, and typically moves a centre by 0.1 eV, or by 0.3 for an early metal's d and 0.7 for a metal's p."}, "notes": ["Our DFT code projects the states on free atoms' orbitals, made orthogonal by Löwdin's method, and our own script averages over energy, so counts and shares are approximate.", "A shell's centre is the mean energy of the middle 80% of its filled states, over all its element's atoms, and its marks are the means around their 10% and 90% points. Its count includes its share of the bonds, so a formally empty shell has one too.", "What a shell has below the lowest energy that is counted, as in the 2s bands of N, O and F, is left out, so its count can be short.", "Energies are from the valence-band top, and states are counted down to −12 eV, or −17 for K 3p. A shell may have gaps between its marks, so its centre is a mean and needn't be a level. Weight in a distant band can pull a mark far out, and the centre too.", "The shares of the highest filled and the lowest empty state are means over any states that are degenerate with them. Those within 0.3 eV can differ, since a flatter band nearby can outweigh that state.", "These states are calculated without spin–orbit coupling, which would split Se 4p."], "caution": "Some of these results are doubtful; see the notes after them.", "structure": {"cell": {"a": 5.143, "c": 9.866}, "sites": [["K", "1a", 0, 0, 0], ["K", "4i", 0, 0.5, 0.2253], ["Na", "1b", 0, 0, 0.5], ["O", "2g", 0, 0, 0.2807], ["Se", "1c", 0.5, 0.5, 0]], "relaxed_in": "r²SCAN+rVV10", "starting_structure": "a calculated one from the Alexandria database"}, "values": {"filled_shells": {"K 3p": {"electrons_per_atom": 6.0, "centre_eV": -13.4, "lower_mark_eV": -14.0, "upper_mark_eV": -12.9}, "O 2p": {"electrons_per_atom": 5.4, "centre_eV": -0.38, "lower_mark_eV": -0.8, "upper_mark_eV": -0.1}, "Se 4p": {"electrons_per_atom": 5.3, "centre_eV": -0.98, "lower_mark_eV": -1.3, "upper_mark_eV": -0.6}}, "shares_within_0.3_eV_of_the_valence_band_top_percent": {"O 2p": 92, "Se 4p": 1, "the rest": 7}, "shares_within_0.3_eV_of_the_conduction_band_bottom_percent": {"O 2p": 16, "Se 4p": 2, "the rest": 81}, "shares_of_the_highest_filled_state_percent": {"O 2p": 95, "the rest": 5}, "shares_of_the_lowest_empty_state_percent": {"O 2p": 12, "the rest": 88}}, "ground_state": {"method": "r²SCAN+rVV10", "program": "our DFT code", "energy_above_hull_meV_per_atom": 50, "magnetic_order": "none"}, "notes_on_the_results": {"notes": ["The highest energy at which K 3p holds most of the states is −12.71 eV, and the next band begins 1.70 eV above that.", "The rest of the states lies in shells that aren't named, such as most elements' outer s, or in no orbital, as between the atoms. At the conduction-band bottom it is so large that the named shells are a poor description. Most metals' empty p shells aren't projected on, so their neighbours' counts and shares take in part of that weight.", "The remaining notes are on the crystal's structure and ground state.", "At its size, the gap in r²SCAN+rVV10 is typically 20 to 40% too narrow, by our tests, and can be under half the real one."]}, "run_times": {"this_property": ["Our DFT code, r²SCAN+rVV10 single point with density of states (9 atoms, 75 k-points, 726-point k-mesh for the density of states): 12 s on 16 vCPUs (Intel Xeon)."]}}